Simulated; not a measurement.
{"material": "amorphous Mg₀.₆La₀.₄O₁.₂ on monolayer MoSe₂", "family": "amorphous insulators on monolayer channels", "design": {"channel": "MoSe2", "host": "Mg", "guest": "La", "share": 0.4, "nitrogen": 0}, "what": "one cell of amorphous Mg₀.₆La₀.₄O₁.₂", "formula": "La20Mg30O60", "method": "Quenched from the melt with the learned potential PET-MAD, which also gave the vibrations, and relaxed with its cell in r²SCAN (our DFT code). The gap with vibrations is from one snapshot, so its difference from the gap at rest is noisy. A gap is at Γ. It passes over one filled level for every 20 anions, and up to as many empty ones that are spread over fewer than ten atoms. The optical permittivity is from r²SCAN in VASP.", "check_against_measurements": {"summary": "This method failed its check, against 20 barriers for holes by photoemission on MoS₂ and WS₂ of one or more layers. A change of insulator was 1.31 eV off (root mean square), where 0.5 was allowed and predicting no change gives 1.28. The values were 1.0 eV off, and the worst, one each of TiO₂ and ZnO, 2.5 eV. Three changes of channel on silica were 0.95 eV off, against 0.57. Six conduction edges by internal photoemission were from 0.4 eV too low to 1.4 eV too high. These figures are from before hydrogen was tethered to the anions in the melt. The channel's gap, which the barrier for electrons subtracts, is unchecked, as are the density, the permittivity and the bonds.", "properties": {}}, "caveats": ["By our own rule, a cell is partly crystallised if its cations' strongest Bragg peak is over half a perfect crystal's. Glassy ones have 0.15 to 0.4 of it, and some lie between.", "The hybrid's gaps of these glasses can miss those of real films by about 2 eV either way. Silica's is 9.9 eV against a measured 8.9 (Afanas'ev and Stesmans, 2000)."], "quench_ps": 13.8, "partly_crystallised": false, "density_g_cm3": 4.67, "optical_permittivity_zz": 3.56, "gap_ev": {"r2scan": 3.607, "hse06": 4.55, "dielectric_dependent_pbe0": 5.551, "dielectric_dependent_pbe0_with_vibrations": 5.136}, "cations": {"La": {"anions_around": 6.45, "median_bond_angstrom": 2.453}, "Mg": {"anions_around": 4.567, "median_bond_angstrom": 2.023}}, "largest_force_left_ev_angstrom": 0.015, "structure_from_learned_potential": {"lattice_angstrom": [[11.661, 0.0, 0.0], [0.0, 11.661, 0.0], [0.0, 0.0, 11.661]], "sites_fractional": [["La", 0.5495, 0.644, 0.7757], ["O", 0.072, 0.6095, 0.4111], ["Mg", 0.1826, 0.3722, 0.471], ["La", 0.0527, 0.8172, 0.3772], ["O", 0.69, 0.217, 0.9866], ["O", 0.8884, 0.0932, 0.9011], ["O", 0.4793, 0.7121, 0.167], ["Mg", 0.9513, 0.5931, 0.1428], ["Mg", 0.8142, 0.8093, 0.6743], ["O", 0.7886, 0.1185, 0.179], ["Mg", 0.4095, 0.7271, 0.317], ["O", 0.009, 0.197, 0.1208], ["O", 0.0703, 0.8311, 0.913], ["O", 0.4231, 0.1932, 0.9154], ["Mg", 0.3172, 0.9554, 0.3811], ["La", 0.5746, 0.949, 0.6354], ["Mg", 0.1286, 0.8111, 0.07], ["O", 0.3096, 0.582, 0.29], ["La", 0.6922, 0.012, 0.9568], ["Mg", 0.7825, 0.8678, 0.4501], ["O", 0.7164, 0.2688, 0.431], ["La", 0.9894, 0.6089, 0.6169], ["La", 0.5338, 0.3506, 0.9764], ["O", 0.2128, 0.3115, 0.0306], ["Mg", 0.0057, 0.6801, 0.8822], ["O", 0.6509, 0.5074, 0.3108], ["O", 0.3845, 0.1056, 0.4359], ["O", 0.117, 0.6242, 0.126], ["O", 0.6781, 0.4529, 0.0797], ["Mg", 0.4063, 0.1241, 0.2666], ["Mg", 0.8746, 0.8393, 0.1915], ["O", 0.7569, 0.8364, 0.0765], ["O", 0.0338, 0.9008, 0.1793], ["O", 0.896, 0.7627, 0.5175], ["La", 0.1906, 0.9711, 0.628], ["La", 0.0558, 0.4196, 0.9736], ["O", 0.4093, 0.4146, 0.1417], ["Mg", 0.556, 0.1812, 0.4424], ["O", 0.7959, 0.9653, 0.5957], ["O", 0.5795, 0.0635, 0.7871], ["O", 0.3489, 0.0784, 0.6915], ["Mg", 0.1588, 0.1419, 0.379], ["La", 0.3839, 0.9968, 0.8918], ["O", 0.1256, 0.3233, 0.8183], ["O", 0.6538, 0.7675, 0.6287], ["La", 0.0343, 0.2525, 0.6731], ["La", 0.7062, 0.3703, 0.6084], ["Mg", 0.0427, 0.0029, 0.886], ["Mg", 0.1487, 0.5447, 0.2768], ["O", 0.6678, 0.7991, 0.3418], ["La", 0.2776, 0.6331, 0.5109], ["O", 0.2774, 0.7969, 0.3925], ["O", 0.1679, 0.7655, 0.6356], ["Mg", 0.2195, 0.45, 0.74], ["Mg", 0.4206, 0.8608, 0.1171], ["La", 0.7172, 0.3224, 0.2301], ["O", 0.6717, 0.6415, 0.9294], ["Mg", 0.2644, 0.2441, 0.878], ["O", 0.8284, 0.2105, 0.6823], ["O", 0.469, 0.6384, 0.4417], ["O", 0.3458, 0.3258, 0.7397], ["O", 0.1544, 0.984, 0.4344], ["O", 0.6424, 0.0338, 0.4375], ["O", 0.2922, 0.8085, 0.0251], ["O", 0.6719, 0.3956, 0.8175], ["O", 0.5751, 0.5137, 0.6173], ["O", 0.8803, 0.686, 0.2578], ["O", 0.0312, 0.0429, 0.7138], ["O", 0.4299, 0.8291, 0.7613], ["O", 0.9928, 0.1751, 0.355], ["O", 0.931, 0.4469, 0.2322], ["Mg", 0.1627, 0.1522, 0.0773], ["Mg", 0.4317, 0.4254, 0.6339], ["O", 0.5183, 0.9625, 0.0358], ["Mg", 0.8562, 0.0374, 0.7402], ["Mg", 0.0184, 0.3056, 0.2523], ["Mg", 0.2736, 0.3226, 0.1818], ["O", 0.1237, 0.568, 0.8376], ["O", 0.883, 0.3498, 0.9365], ["Mg", 0.77, 0.4917, 0.9367], ["Mg", 0.3428, 0.2099, 0.5666], ["O", 0.8865, 0.6892, 0.7673], ["O", 0.1742, 0.2128, 0.5325], ["O", 0.8679, 0.948, 0.3318], ["O", 0.2491, 0.1582, 0.2255], ["O", 0.1641, 0.377, 0.3014], ["O", 0.52, 0.2565, 0.5941], ["O", 0.4109, 0.584, 0.9101], ["La", 0.4584, 0.4487, 0.3362], ["La", 0.6688, 0.6479, 0.1454], ["O", 0.5322, 0.2349, 0.278], ["O", 0.1914, 0.0791, 0.9294], ["Mg", 0.9479, 0.0654, 0.2253], ["O", 0.4296, 0.952, 0.2573], ["La", 0.6405, 0.9707, 0.2475], ["O", 0.775, 0.8953, 0.8169], ["La", 0.6626, 0.6382, 0.4722], ["La", 0.8321, 0.1168, 0.4672], ["Mg", 0.9077, 0.5538, 0.3659], ["La", 0.266, 0.7187, 0.8151], ["O", 0.3432, 0.4016, 0.4927], ["O", 0.3369, 0.5697, 0.688], ["O", 0.8383, 0.5101, 0.5163], ["O", 0.1093, 0.4409, 0.605], ["La", 0.3306, 0.5964, 0.0821], ["Mg", 0.7744, 0.2607, 0.8439], ["O", 0.8984, 0.6047, 0.9892], ["Mg", 0.4708, 0.195, 0.7487], ["Mg", 0.7937, 0.754, 0.9157], ["Mg", 0.8663, 0.1967, 0.0331]]}, "structure_after_r2scan": {"lattice_angstrom": [[11.985, -0.153, 0.361], [-0.153, 11.362, 0.098], [0.361, 0.098, 11.679]], "sites_fractional": [["La", 0.5408, 0.6515, 0.7869], ["O", 0.049, 0.6263, 0.4027], ["Mg", 0.1951, 0.3658, 0.4604], ["La", 0.0068, 0.8284, 0.3849], ["O", 0.6977, 0.1929, 0.995], ["O", 0.8929, 0.0946, 0.8992], ["O", 0.4817, 0.7071, 0.1818], ["Mg", 0.9492, 0.595, 0.138], ["Mg", 0.8069, 0.8079, 0.6639], ["O", 0.806, 0.1432, 0.2027], ["Mg", 0.4865, 0.782, 0.3475], ["O", 0.0153, 0.1975, 0.1171], ["O", 0.0815, 0.8264, 0.9098], ["O", 0.4162, 0.2015, 0.9089], ["Mg", 0.3348, 0.9618, 0.3962], ["La", 0.5155, 0.9439, 0.6175], ["Mg", 0.1286, 0.8112, 0.0699], ["O", 0.288, 0.5869, 0.3052], ["La", 0.6765, 0.0021, 0.9296], ["Mg", 0.7482, 0.8799, 0.4553], ["O", 0.71, 0.2751, 0.4337], ["La", 0.9852, 0.5975, 0.609], ["La", 0.5466, 0.3197, 0.9977], ["O", 0.2138, 0.3169, 0.0298], ["Mg", 0.9988, 0.6819, 0.8708], ["O", 0.6605, 0.5183, 0.3152], ["O", 0.3987, 0.1169, 0.4299], ["O", 0.1145, 0.6195, 0.1202], ["O", 0.6724, 0.4548, 0.0855], ["Mg", 0.4155, 0.1235, 0.2587], ["Mg", 0.8705, 0.843, 0.1787], ["O", 0.7499, 0.855, 0.0773], ["O", 0.0267, 0.9062, 0.1722], ["O", 0.8569, 0.7442, 0.5018], ["La", 0.1919, 0.9598, 0.6211], ["La", 0.0576, 0.4131, 0.9765], ["O", 0.409, 0.4131, 0.145], ["Mg", 0.5614, 0.1825, 0.4386], ["O", 0.8446, 0.9647, 0.5793], ["O", 0.5573, 0.0503, 0.7805], ["O", 0.347, 0.066, 0.6837], ["Mg", 0.1617, 0.1265, 0.3712], ["La", 0.3749, 0.9912, 0.9008], ["O", 0.1201, 0.3158, 0.8178], ["O", 0.6456, 0.7883, 0.6193], ["La", 0.042, 0.2426, 0.6681], ["La", 0.6975, 0.3596, 0.624], ["Mg", 0.0466, 0.0047, 0.8888], ["Mg", 0.133, 0.5467, 0.2801], ["O", 0.6491, 0.8033, 0.3408], ["La", 0.2855, 0.6557, 0.5013], ["O", 0.38, 0.8422, 0.4955], ["O", 0.149, 0.7559, 0.627], ["Mg", 0.2094, 0.4451, 0.7257], ["Mg", 0.424, 0.8592, 0.1289], ["La", 0.7316, 0.338, 0.2373], ["O", 0.6646, 0.6474, 0.9281], ["Mg", 0.2615, 0.2478, 0.8739], ["O", 0.8387, 0.2097, 0.6834], ["O", 0.4757, 0.6326, 0.4375], ["O", 0.3306, 0.317, 0.7201], ["O", 0.1703, 0.9577, 0.4189], ["O", 0.6487, 0.0295, 0.4458], ["O", 0.2936, 0.8151, 0.0431], ["O", 0.6822, 0.3816, 0.8317], ["O", 0.5728, 0.515, 0.6364], ["O", 0.87, 0.6881, 0.249], ["O", 0.0434, 0.0382, 0.7187], ["O", 0.4164, 0.824, 0.7709], ["O", 0.0032, 0.1597, 0.3557], ["O", 0.9314, 0.4456, 0.2366], ["Mg", 0.167, 0.1496, 0.0794], ["Mg", 0.4259, 0.4313, 0.6248], ["O", 0.5093, 0.9724, 0.0365], ["Mg", 0.8743, 0.0297, 0.7353], ["Mg", 0.0172, 0.3011, 0.2548], ["Mg", 0.2707, 0.324, 0.1798], ["O", 0.1067, 0.5612, 0.8252], ["O", 0.8797, 0.353, 0.9557], ["Mg", 0.7667, 0.4921, 0.941], ["Mg", 0.3438, 0.2144, 0.5619], ["O", 0.8843, 0.6854, 0.7582], ["O", 0.18, 0.1986, 0.5225], ["O", 0.8519, 0.9449, 0.3226], ["O", 0.2601, 0.1525, 0.2201], ["O", 0.1573, 0.374, 0.2983], ["O", 0.5212, 0.2554, 0.594], ["O", 0.386, 0.5948, 0.9066], ["La", 0.4595, 0.4704, 0.3265], ["La", 0.6705, 0.6574, 0.1493], ["O", 0.5606, 0.2056, 0.2552], ["O", 0.1923, 0.0771, 0.9323], ["Mg", 0.9528, 0.0646, 0.2247], ["O", 0.4418, 0.9426, 0.2691], ["La", 0.6553, 0.001, 0.2374], ["O", 0.788, 0.8919, 0.8095], ["La", 0.6669, 0.632, 0.4834], ["La", 0.8324, 0.1262, 0.4662], ["Mg", 0.8938, 0.5593, 0.3663], ["La", 0.2537, 0.7077, 0.8135], ["O", 0.3534, 0.3888, 0.4802], ["O", 0.3253, 0.5686, 0.674], ["O", 0.8325, 0.4962, 0.5211], ["O", 0.112, 0.4363, 0.5904], ["La", 0.3307, 0.6047, 0.0954], ["Mg", 0.794, 0.2545, 0.8527], ["O", 0.8866, 0.6219, 0.9918], ["Mg", 0.4604, 0.1917, 0.7436], ["Mg", 0.795, 0.7514, 0.9091], ["Mg", 0.8691, 0.1886, 0.0403]]}, "run_times": ["r²SCAN and HSE06 on the channel in our DFT code, 2 runs (3 to 12 atoms): 10 to 58 s each on 16 vCPUs (AMD EPYC).", "melt, quench and vibrations of the glass with PET-MAD, 6 runs (110 atoms): 2,169 to 2,348 s each on 4 vCPUs (AMD EPYC).", "r²SCAN relaxation of the glass in our DFT code, 6 runs (110 atoms): 108 to 551 s each on 16 vCPUs (AMD EPYC).", "levels of the glass in our DFT code, once with HSE06 and twice with dielectric-dependent PBE0, 6 runs (110 atoms): 311 to 497 s each on 16 vCPUs (AMD EPYC).", "melt and quench of the film with PET-MAD, 16 runs (144 atoms): 2,261 to 2,611 s each on 4 vCPUs (AMD EPYC).", "relaxation of the sheet on the film with PET-MAD and D3, 16 runs (180 atoms): 464 to 1,614 s each on 4 vCPUs (AMD EPYC).", "r²SCAN+rVV10 relaxation of the stack in our DFT code, 16 runs (180 atoms): 114 to 231 s each on 16 vCPUs (AMD EPYC)."]}